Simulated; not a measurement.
{"formula": "BaMg3GeN4", "space_group": "Cm", "property": "electronic permittivity and Born charges", "method": {"name": "HSE06 perturbation theory, with the ions held, on the structure from r²SCAN", "program": "dft", "known_error": "In our tests of HSE06 on 19 crystals without moments, the electronic permittivity was typically 2% from the measured one, and at worst 35% too low."}, "notes": ["The indices and the reflectance, at normal incidence, hold well below the gap and above the vibrations, and the polarisability is by Clausius and Mossotti's relation. A single permittivity is a mean over directions, and the single index and the reflectance follow from the mean electronic permittivity. The principal indices are listed lowest first, and the birefringence is their spread.", "Tensors have x along a and y in the plane of a and b, and a Born tensor is that of the atom at its site's listed position, with a row for each direction of the field. An element's sites are numbered in the structure's order.", "The structure's stability wasn't tested in HSE06.", "The remaining notes are on the crystal's structure and ground state.", "The gap in r²SCAN is typically 20 to 30% too narrow, by our tests."], "caution": "Some of these results are doubtful; see the notes after them.", "structure": {"cell": {"a": 11.927, "b": 3.425, "c": 8.448, "beta": 134.58}, "sites": [["Ba", "2a", 0, 0, 0], ["Mg", "2a", 0.1858, 0, 0.5604], ["Mg", "2a", 0.3807, 0, 0.202], ["Mg", "2a", 0.6517, 0, 0.8329], ["Ge", "2a", 0.8116, 0, 0.4483], ["N", "2a", 0.259, 0, 0.8624], ["N", "2a", 0.4059, 0, 0.6244], ["N", "2a", 0.6205, 0, 0.3739], ["N", "2a", 0.7862, 0, 0.2087]], "relaxed_in": "r²SCAN", "starting_structure": "a calculated one, made by putting other elements into a structure from the Materials Project or the Crystallography Open Database and relaxing it with the learned potential PET-OMat"}, "values": {"electronic_permittivity": 5.29, "refractive_index": 2.3, "principal_refractive_indices": [2.278, 2.301, 2.32], "birefringence": 0.042, "reflectance_below_the_gap": 0.155, "electronic_polarisability_Å3_per_formula_unit": 17.3, "electronic_permittivity_tensor": [[5.26, 0, 0.05], [0, 5.38, 0], [0.05, 0, 5.22]], "born_charges_e": [{"site": "Ba", "mean": 2.83, "tensor": [[2.71, 0, 0.29], [0, 2.84, 0], [0.21, 0, 2.95]]}, {"site": "Mg1", "mean": 1.73, "tensor": [[1.79, 0, -0.18], [0, 1.65, 0], [-0.29, 0, 1.74]]}, {"site": "Mg2", "mean": 1.86, "tensor": [[2.17, 0, 0.06], [0, 1.65, 0], [-0.17, 0, 1.77]]}, {"site": "Mg3", "mean": 1.85, "tensor": [[1.81, 0, -0.19], [0, 1.65, 0], [0.1, 0, 2.07]]}, {"site": "Ge", "mean": 2.97, "tensor": [[2.82, 0, -0.15], [0, 3.8, 0], [-0.07, 0, 2.28]]}, {"site": "N1", "mean": -2.84, "tensor": [[-2.94, 0, 0.05], [0, -2.84, 0], [0.01, 0, -2.74]]}, {"site": "N2", "mean": -2.89, "tensor": [[-2.24, 0, -0.01], [0, -3.9, 0], [-0.08, 0, -2.55]]}, {"site": "N3", "mean": -2.77, "tensor": [[-3.2, 0, -0.36], [0, -2.48, 0], [-0.11, 0, -2.62]]}, {"site": "N4", "mean": -2.74, "tensor": [[-2.93, 0, 0.49], [0, -2.39, 0], [0.4, 0, -2.89]]}]}, "ground_state": {"method": "r²SCAN", "program": "dft", "energy_above_hull_meV_per_atom": 17, "magnetic_order": "none"}, "notes_on_the_results": {"notes": ["Those differ slightly, which adds to the error of any difference between the runs, and can by itself fail a check.", "The field's k-mesh was a little too coarse. So HSE06's response is corrected by two thirds of the change that r²SCAN shows from that mesh to a converged one, since HSE06's electronic permittivity changed by about that share in our tests. Uncorrected, the mean electronic permittivity is 5.20."]}, "run_times": {"this_property": ["HSE06 single point (9 atoms, 45 k-points): 8 s on 16 vCPUs (AMD EPYC).", "HSE06 DFPT permittivity and Born charges with their ground state (9 atoms, 45 k-points): 3.4 min on 16 vCPUs (AMD EPYC).", "r²SCAN DFPT permittivity and Born charges with their ground state (9 atoms, 45 k-points): 2.0 min on 4 vCPUs (Intel Xeon).", "r²SCAN DFPT permittivity and Born charges with their ground state (9 atoms, 144 k-points, further k-points of its own for the field's response): 31 s on 16 vCPUs (AMD EPYC).", "Together these used 72 vCPU-minutes."]}}